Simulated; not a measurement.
{"formula": "GaAlAs2", "space_group": "P-4m2", "property": "a dopant's or impurity's charge states, levels and formation energy", "of": {"defect": "interstitial K"}, "series": ["Guests between the atoms in GaAlAs2 (P-4m2)", "K between the atoms in different crystals"], "results": {"r²SCAN": {"method": {"name": "r²SCAN supercell at one k-point, searched from several starting structures in PBEsol, corrected for its size, and set against HSE06's band edges, with the energies of the states that are stable or nearly so from a larger supercell of 96 atoms at four k-points", "program": "VASP 6.6.1 for the supercells and the alignment of the band edges, and our DFT code for the host's permittivities, gap in HSE06 and competing phases, with our own scripts for the search, the relaxations and the size correction", "known_error": "As it's run here, against 10 measured levels of interstitials (all in Si or Ge), this method was 0.08 eV off on average, or 7% of the gap (18% at worst), where guessing mid-gap is 27% off. Any that it didn't find in the gap (2) count as at its edge. That passed our mark. The tests of the method as it's run here weren't blind: the calculation, and our rules for which values count, were refined after results on those cases had been seen, though nothing was fitted to them. Formation energies were checked only for 8 interstitial 3d metals in Si, and were 0.43 eV (16%) from measured ones on average, and mostly too low.", "formation_energies": "They are VASP's, all raised by 0.01 eV, which is our DFT code's difference from it on single points at a charge of +1, each with its own elements. That is because VASP's PAW files here are lighter."}, "values": {"host_band_gap_in_HSE06_eV": 1.85, "stable_charges": [1], "further_charges_may_be_stable": true, "transition_levels": [], "formation_energy_with_fermi_level_at_valence_band_top_eV": {"+1": 2.5}, "formation_energy_with_fermi_level_in_mid_gap_eV": 3.43, "growth_for_these_energies": {"favours_the_defect": "most", "chemical_potentials_from_elements_at_0_K_eV": {"K": -0.83}, "in_equilibrium_with": ["solid K₃Ga₁₃ from the Materials Project", "solid GaAs from the Materials Project", "solid AlAs from the Materials Project", "solid K₃Al₂As₃ from the Materials Project"]}}, "bader_charges": {"method": "Bader's partition of r²SCAN's density in our DFT code, on VASP's structures and spins, in units of e. They are usually much smaller than formal charges.", "by_the_cell's_charge": {"+1": {"guest": 0.59, "nearest_neighbours": [{"element": "Ga", "count": 2, "mean_charge": 0.71, "in_the_perfect_crystal": 0.79}, {"element": "Al", "count": 2, "mean_charge": 2.02, "in_the_perfect_crystal": 2.11}, {"element": "As", "count": 6, "mean_charge": -1.42, "in_the_perfect_crystal": -1.45}]}, "−1": {"guest": 0.72, "nearest_neighbours": [{"element": "Ga", "count": 2, "mean_charge": 0.47, "in_the_perfect_crystal": 0.79}, {"element": "As", "count": 4, "mean_charge": -1.59, "in_the_perfect_crystal": -1.45}]}}}, "second_code": {"method": "Our DFT code repeated the stable states in r²SCAN as single points on VASP's structures and spins, with its own PAW files and its own energies of the elements. It then searched each for a lower electronic state, with the spin free and the atoms held. The structures, the band edges, any change in a larger supercell and any hydrogen-like estimate are taken from the first calculation, so those aren't checked.", "formation_energy_from_the_elements_in_mid_gap": {"VASP_eV": 2.59, "dft_eV": 2.6, "difference_as_percent": 0.3}, "search_by_charge": {"+1": "It found no state more than 0.05 eV lower.", "−1": "It found no state more than 0.05 eV lower."}}}, "HSE06": {"method": {"name": "HSE06 supercell at one k-point, with the atoms relaxed from where r²SCAN left them after a search in PBEsol, and corrected for its size, with r²SCAN's changes of energy in a larger supercell of 96 atoms at four k-points", "program": "Our DFT code, after the semilocal runs in VASP 6.6.1, with our own scripts for the search, the relaxations and the size correction", "known_error": "As it's run here, against 9 measured levels of interstitials (all in Si or Ge), this method was 0.13 eV off on average, or 12% of the gap (28% at worst), where guessing mid-gap is 26% off. Any that it didn't find in the gap (2) count as at its edge. That missed our pass mark, since it lacked over a fifth of the levels. It gave no value for 1 more. The tests of the method as it's run here weren't blind: the calculation, and our rules for which values count, were refined after results on those cases had been seen, though nothing was fitted to them."}, "values": {"host_band_gap_eV": 1.85, "stable_charges": [1], "further_charges_may_be_stable": true, "transition_levels": []}}, "DD-RSH-CAM": {"method": {"name": "DD-RSH-CAM supercell at one k-point, with the atoms relaxed from where r²SCAN left them after a search in PBEsol, and corrected for its size, with r²SCAN's changes of energy in a larger supercell of 96 atoms at four k-points", "program": "Our DFT code, after the semilocal runs in VASP 6.6.1, with our own scripts for the search, the relaxations and the size correction", "known_error": "As it's run here, against 9 measured levels of interstitials (all in Si or Ge), this method was 0.23 eV off on average, or 20% of the gap (54% at worst), and mostly too high, where guessing mid-gap is 26% off. Any that it didn't find in the gap (2) count as at its edge. That missed our pass mark, since it lacked over a fifth of the levels. It gave no value for 1 more. The tests of the method as it's run here weren't blind: the calculation, and our rules for which values count, were refined after results on those cases had been seen, though nothing was fitted to them."}, "values": {"host_band_gap_eV": 2.01, "stable_charges": [1], "further_charges_may_be_stable": true, "transition_levels": []}}}, "formation_energy_from_the_elements_in_mid_gap": {"about": "The guest comes from its element at 0 K, and any atom that it replaces returns to its own, so no compound limits their chemical potentials. The Fermi level is in the middle of HSE06's gap, and each method has its own lowest charge there. The elements have r²SCAN's structures and magnetic orders in each method, but for weak moments and moves worth under 0.05 eV, and any change that r²SCAN found in a larger supercell is added in each. Unless it's noted otherwise, the r²SCAN and rev-vdW-DF2 values are VASP's, shifted by our DFT code's difference from it on single points in r²SCAN. The HSE06 value comes from the same code and supercells as its levels, with no dispersion forces. The rev-vdW-DF2 value comes from single points in VASP on r²SCAN's structures and spins, at each charge within 0.5 eV of the lowest in r²SCAN. HSE06's and rev-vdW-DF2's formation energies haven't been checked against measurements.", "r²SCAN": {"program": "VASP, shifted towards our DFT code", "charge": 1, "energy_eV": 2.6}, "HSE06": {"program": "our DFT code", "charge": 1, "energy_eV": 2.76, "by_charge_with_fermi_level_at_valence_band_top_eV": {"+1": 1.84}}, "rev-vdW-DF2": {"program": "VASP, shifted towards our DFT code", "charge": 1, "energy_eV": 2.44}, "agreement": {"on_the_sign": "they agree", "spread_eV": 0.32, "spread_as_percent_of_the_mean_size": 12}}, "explaining_quantities": {"about": "These are for the first supercell, and the charges that came out stable, except those whose energy is only an estimate. Each functional relaxes from the last one's structure, and stops once it's predicted to gain under 8 meV more (16 in r²SCAN, after its first step), so distances may be a few hundredths of an Å off its own minimum, or still the last one's. One k-point can split bonds that should be equal, by as much as 6% for a soft centre in a narrow gap, and so a splitting of that size doesn't show a real distortion. A guest's move off its site may be false too. Orbitals are Kohn–Sham ones at the supercell's one k-point, which misses the band edges, and count from that functional's own valence-band top with no correction for the cell's charge, so they aren't transition levels. The nearest atoms needn't all be bonded.", "host_band_edges_on_r²SCAN's_structure_with_the_mean_potentials_aligned": {"r²SCAN": {"valence_band_top_eV": 0.0, "conduction_band_bottom_eV": 1.45}, "HSE06": {"valence_band_top_eV": -0.2, "conduction_band_bottom_eV": 1.65}}, "host_static_permittivity_in_r²SCAN_principal_values": [11.8, 11.8, 11.8], "r²SCAN": {"moments_and_shares": "within VASP's atomic spheres", "by_charge": {"+1": {"nearest_atoms_Å": {"Ga": [2.7, 2.71], "Al": [2.71, 2.72], "As": [2.91, 2.91, 2.91, 2.91, 2.91, 2.93]}, "largest_move_of_a_host_atom_Å": 0.28, "the_cell's_moment_μB": 0, "highest_filled_orbital": {"percent_on_the_guest": 0}, "lowest_empty_orbital": {"eV": 1.89, "percent_on_the_guest": 4}}, "-1": {"is_settled": false, "nearest_atoms_Å": {"As": [2.85, 3.03, 3.09, 3.32], "Ga": [2.94, 3.18], "Al": [3.56]}, "largest_move_of_a_host_atom_Å": 1.9, "the_cell's_moment_μB": 0, "highest_filled_orbital": {"eV": 0.66, "percent_on_the_guest": 2}, "lowest_empty_orbital": {"eV": 2.04, "percent_on_the_guest": 3}}}}, "HSE06": {"moments_and_shares": "Hirshfeld's and Voronoi's, in our DFT code", "by_charge": {"+1": {"nearest_atoms_Å": {"Ga": [2.71, 2.73], "Al": [2.72, 2.72], "As": [2.89, 2.89, 2.89, 2.9, 2.9, 2.92]}, "largest_move_of_a_host_atom_Å": 0.29, "the_cell's_moment_μB": 0, "highest_filled_orbital": {"eV": -0.21, "percent_on_the_guest": 1}, "lowest_empty_orbital": {"eV": 2.28, "percent_on_the_guest": 2}}, "-1": {"is_settled": false, "nearest_atoms_Å": {"As": [2.87, 3.04, 3.09, 3.28], "Ga": [2.92, 3.22], "Al": [3.55, 3.58]}, "largest_move_of_a_host_atom_Å": 1.91, "the_cell's_moment_μB": 0, "highest_filled_orbital": {"eV": 0.74, "percent_on_the_guest": 2}, "lowest_empty_orbital": {"eV": 2.39, "percent_on_the_guest": 2}}}}, "DD-RSH-CAM": {"moments_and_shares": "Hirshfeld's and Voronoi's, in our DFT code", "by_charge": {"+1": {"nearest_atoms_Å": {"Ga": [2.72, 2.73], "Al": [2.72, 2.72], "As": [2.88, 2.88, 2.89, 2.89, 2.89, 2.91]}, "largest_move_of_a_host_atom_Å": 0.3, "the_cell's_moment_μB": 0, "highest_filled_orbital": {"eV": -0.21, "percent_on_the_guest": 1}, "lowest_empty_orbital": {"eV": 2.37, "percent_on_the_guest": 2}}, "-1": {"is_settled": false, "nearest_atoms_Å": {"As": [2.87, 3.05, 3.09, 3.27], "Ga": [2.93, 3.22], "Al": [3.55, 3.57]}, "largest_move_of_a_host_atom_Å": 1.91, "the_cell's_moment_μB": 0, "highest_filled_orbital": {"eV": 0.79, "percent_on_the_guest": 2}, "lowest_empty_orbital": {"eV": 2.46, "percent_on_the_guest": 2}}}}}, "structure": {"host": {"relaxed_in": "r²SCAN", "relaxed_by": "our DFT code", "cell": {"a": 4.014, "c": 5.669}, "sites": [["Ga", "1a", 0, 0, 0], ["Al", "1c", 0.5, 0.5, 0.5], ["As", "2g", 0, 0.5, 0.2507]], "starting_structure": "an ordered model of a disordered alloy, made by putting other elements into a structure from the Materials Project or the Crystallography Open Database and relaxing it with the learned potential PET-OMat"}, "defect_in_r²SCAN": {"supercell_vectors_Å": [[-4.014, -8.028, -5.669], [4.014, -8.028, 5.669], [-8.028, 4.014, 5.669]], "the_16_nearest_atoms_from_the_guest_by_charge_Å": {"+1": [["Ga", 2.22, 0.01, -1.54], ["Al", -0.01, -2.18, 1.61], ["Ga", -2.23, -0.01, -1.55], ["Al", -0.01, 2.2, 1.6], ["As", -2.06, 2.05, 0.03], ["As", -2.07, -2.05, 0.06], ["As", -0.01, 0.0, -2.91], ["As", 2.05, -2.07, 0.04], ["As", 2.05, 2.07, 0.04], ["As", -0.01, 0.02, 2.93], ["Ga", -1.99, -4.01, -1.36], ["Al", -0.04, -2.03, -4.25], ["Ga", 1.98, 4.04, -1.4], ["Al", -0.02, 2.03, -4.25], ["Ga", -2.01, 4.04, -1.38], ["Ga", 2.01, -4.04, -1.4]], "-1, not settled": [["As", -2.07, -0.06, -1.96], ["Ga", 2.58, -0.06, 1.41], ["As", 1.15, 2.11, 1.85], ["As", 1.13, -2.22, 1.82], ["Ga", -3.17, -0.08, 0.22], ["As", 3.1, -0.06, -1.18], ["Al", -1.05, 1.96, -2.77], ["Al", -1.06, -2.09, -2.73], ["Al", -0.91, 1.97, 3.12], ["As", -2.92, 1.92, 1.66], ["Al", -0.9, -2.12, 3.12], ["As", -2.91, -2.06, 1.67], ["Ga", 1.02, 3.84, 0.18], ["As", -0.96, 3.81, -1.2], ["Ga", 1.1, -3.97, 0.18], ["As", -0.91, -3.95, -1.17]]}}}, "notes": {"on all the methods": ["Charges from +1 to −1 were calculated, in a supercell of 48 atoms whose images lie 10.6 Å apart. There, at one mean-value k-point, away from Γ, VASP relaxed 94 defect structures with PBEsol, and then, with r²SCAN, the best at each charge that the defect held. A relaxation stops, often at its first step in the second functional, once it is predicted to gain under 4 meV more in the first or 8 meV in the second (16 after its first step), and that gain is counted. One that runs out of steps may have up to 50 meV left. The size correction (after Kumagai and Oba) uses a static permittivity of 11.8. Of the structures in PBEsol, 72 began from random places, at charges of +1, 0 and −1. An earlier best structure at each such charge was also relaxed further in PBEsol, towards a tolerance of 0.2 meV. Where PBEsol left other forms near the best there, the lowest few were relaxed in r²SCAN too. Last, three in PBEsol began from the best structure of a nearby charge. That stage found no clearly lower state that is counted. Since the first supercell's size can decide between close structures, two more of them, at a charge of −1, were relaxed in r²SCAN in a larger one too. No clearly lower state came of that.", "At a charge of −1 the defect has more electrons than its kind usually holds. The extra electrons may be trapped on the host's atoms beside it, and no run shows whether they would be lower if trapped far away.", "Only its likeliest places and some random ones were calculated, so a lower one may have been missed.", "A guest that takes a host atom's site, and leaves that atom between the others, can count as this defect too, but the search often misses such forms. The values aren't compared with those of the two as separate defects, which may cost less.", "Only the nearest neighbours are listed, so longer bonds may be left out.", "Every value leaves out spin–orbit coupling, which in r²SCAN narrows the host's gap by 0.10 eV (7%).", "The host was relaxed with its symmetry kept. On a coarser k-mesh that both codes took, VASP's gap with the supercell's PAW files differs from our DFT code's in HSE06 by −0.003 eV (−0.2%), and in DD-RSH-CAM by −0.003 eV (−0.2%).", "DD-RSH-CAM's share of exact exchange comes from the electronic permittivity in r²SCAN, and wasn't made self-consistent. Fitted to the screening in the random-phase approximation on r²SCAN's bands, its inverse range is 1.20 Å⁻¹.", "The search can still miss a lower structure. In 91 settled defects of a random sample, twelve further random starting structures at each charge that they held lowered the least energy at some Fermi level by over 0.1 eV in 11, in r²SCAN's first supercell. The median of those falls was 0.4 eV (17% of the gap), and the largest 1.9 eV. Counting unstable charges too, 27 of 424 states fell by over 0.1 eV. This record's search had one more round than was tested there, and how often that still misses a structure wasn't measured.", "To scale any error here, 0.1 eV is 5.4% of this crystal's gap in HSE06. The tests and other runs of ours that the methods' notes cite mostly used earlier builds of the programs."], "on r²SCAN": ["Aligned by the mean electrostatic potential, HSE06's valence-band top lies 0.20 eV below r²SCAN's, and its conduction-band bottom 0.19 eV above r²SCAN's, whose gap is 1.45 eV with the supercell's settings. Unless it is said below, a deep level stays put while those edges move, so its depth changes by that edge's shift.", "With r²SCAN, VASP also relaxed the states that are stable or nearly so in a larger supercell, of 96 atoms whose images lie 13.9 Å apart, and corrected them likewise. That changed their energies by −0.03 eV at +1, +0.11 eV at 0 and +0.10 eV at −1. In that cell they and the perfect crystal were last relaxed with four k-points in place of one, which by itself changed their energies by up to 0.08 eV. The results include those changes, while the structures are the first cell's. Any other charge takes the change of the nearest one that was repeated. Counting from the valence-band top, the first cell alone gave (+1/−1) at 1.42 eV. Not all of that is settled.", "At a charge of +1, it has 2 Ga at 2.71 Å, 2 Al at 2.71 Å and 6 As at 2.91 to 2.93 Å. At a charge of −1, it has 4 As at 2.85 to 3.32 Å and 2 Ga at 2.94 to 3.18 Å, and one Ga atom has moved 1.9 Å away from it.", "These energies put the crystal 4 meV per atom above its competing phases of other formulas, which is within the functional's error, so it is taken as level with them, which narrows the chemical potentials' range or fixes them. From its element at 0 K, whatever else that would form, it costs 0.83 eV less.", "A charge more negative than 0 would be unusual for this defect, and isn't counted. Whether a charge more negative than +1 is stable isn't known, since that turns on an energy that this method can't give.", "These numbers aren't settled, and are only for information. With the Fermi level at the valence-band top, the formation energy came out at 5.48 eV at a charge of −1. Counted from the valence-band top, the runs put the level (+1/−1) at 1.49 eV.", "The chemical potentials rest on energies at 0 K in r²SCAN, by our DFT code, of the elements, the host and any competing phases, each relaxed within its symmetry and searched for lower magnetic states in small cells. Those phases were picked from lists of known and predicted crystals by earlier calculations and learned potentials' estimates, so one may have been missed. Unmeasured cells that seem to be only the host with a little of the guest weren't counted."], "on HSE06": ["Our DFT code then relaxed the perfect cell and three of the defect's structures in HSE06, on the same lattice. The perfect cell's atoms hardly moved. The valence-band top and the gap of 1.85 eV are HSE06's by our DFT code for the crystal's own cell, whose atoms were relaxed likewise, but on a k-mesh and with its symmetry kept. That hardly changed the gap.", "The study in r²SCAN has these doubts. A charge more negative than 0 would be unusual for this defect, and isn't counted. Whether a charge more negative than +1 is stable isn't known, since that turns on an energy that this method can't give. The hybrid started only from its structures, so a level beside a charge of −1 isn't settled here either.", "At each structure's end our DFT code searched for a lower electronic state, with the net spin free. The atoms were held in that search, so it can miss a state that is lower only once they have moved. For the states that count it found none more than 0.03 eV lower.", "With r²SCAN, VASP also relaxed the states that are stable or nearly so in a larger supercell, of 96 atoms whose images lie 13.9 Å apart, and corrected them likewise. That changed their energies by −0.03 eV at +1, +0.11 eV at 0 and +0.10 eV at −1. In that cell they and the perfect crystal were last relaxed with four k-points in place of one, which by itself changed their energies by up to 0.08 eV. HSE06 wasn't run in that cell, and its energies at those charges are given the same changes. Any other charge takes the change of the nearest one that was repeated.", "As the Fermi level rises through the gap, the defect's charge seems to go from +1 to −1. (+1/−1) isn't settled, and came out 1.50 eV above the valence-band top and 0.35 eV below the conduction-band bottom. It takes more than one electron at once (negative U), and there the charge 0 lies 0.33 eV higher by a hydrogen-like estimate.", "Counting from the valence-band top, the study from r²SCAN's energies, in the same gap, has (+1/−1) at 1.49 eV. Not all of that study's levels are settled.", "At a charge of +1, it has 2 Ga at 2.72 Å, 2 Al at 2.72 Å and 6 As at 2.89 to 2.92 Å. At a charge of −1, it has 4 As at 2.87 to 3.28 Å and 2 Ga at 2.92 to 3.22 Å, and one Ga atom has moved 1.9 Å away from it.", "The defect's own relaxation in HSE06 gained 0.01 eV at +1, 0.01 eV at 0 and 0.02 eV at −1."], "on DD-RSH-CAM": ["Our DFT code then relaxed the perfect cell and three of the defect's structures in DD-RSH-CAM, on the same lattice. The perfect cell's atoms moved by up to 0.01 Å, which gained 0.01 eV, and the defect's structures were given the same moves beforehand. The valence-band top and the gap of 2.01 eV are DD-RSH-CAM's by our DFT code for the crystal's own cell, whose atoms were relaxed likewise, but on a k-mesh and with its symmetry kept. That narrowed the gap by 0.01 eV. DD-RSH-CAM's share of exact exchange falls from 100% at short range to 10% at long range, which is the inverse of the crystal's electronic permittivity, and is half way between at 0.4 Å.", "The study in r²SCAN has these doubts. A charge more negative than 0 would be unusual for this defect, and isn't counted. Whether a charge more negative than +1 is stable isn't known, since that turns on an energy that this method can't give. The hybrid started only from its structures, so a level beside a charge of −1 isn't settled here either.", "At each structure's end our DFT code searched for a lower electronic state, with the net spin free. The atoms were held in that search, so it can miss a state that is lower only once they have moved. For the states that count it found none more than 0.03 eV lower.", "With r²SCAN, VASP also relaxed the states that are stable or nearly so in a larger supercell, of 96 atoms whose images lie 13.9 Å apart, and corrected them likewise. That changed their energies by −0.03 eV at +1, +0.11 eV at 0 and +0.10 eV at −1. In that cell they and the perfect crystal were last relaxed with four k-points in place of one, which by itself changed their energies by up to 0.08 eV. DD-RSH-CAM wasn't run in that cell, and its energies at those charges are given the same changes. Any other charge takes the change of the nearest one that was repeated.", "As the Fermi level rises through the gap, the defect's charge seems to go from +1 to −1. (+1/−1) isn't settled, and came out 1.58 eV above the valence-band top and 0.44 eV below the conduction-band bottom. It takes more than one electron at once (negative U), and there the charge 0 lies 0.34 eV higher.", "Counting from the valence-band top, the study from r²SCAN's energies, in HSE06's gap of 1.8 eV, has (+1/−1) at 1.49 eV. That puts (+1/−1) 0.36 eV below HSE06's conduction-band bottom. Not all of that study's levels are settled.", "At a charge of +1, it has 2 Ga at 2.72 Å, 2 Al at 2.72 Å and 6 As at 2.88 to 2.91 Å. At a charge of −1, it has 4 As at 2.87 to 3.27 Å and 2 Ga at 2.93 to 3.22 Å, and one Ga atom has moved 1.9 Å away from it.", "The defect's own relaxation in DD-RSH-CAM gained 0.01 eV at +1, 0.01 eV at 0 and 0.02 eV at −1.", "The following capture's numbers are only for information, and aren't settled, since one of its two states isn't counted as stable. At a charge of −1 the defect can capture a hole from the valence-band top, which frees 1.24 eV. The atoms then move, by 2.0 amu^½ Å in mass-weighted distance, and give 0.17 eV to phonons, so the emission peaks at 1.06 eV. Of that relaxation, 0.03 eV is the correction for the cell's size, mostly for the ions' polarisation beyond it. The motion and its forces are only those within the cell. By the forces that set off that motion, the phonons' mean energy is 27 meV, and so the Huang–Rhys factor is 6.4. That makes the band 0.16 eV wide at half its height in the cold, and 0.23 eV at 300 K. The two states' parabolas cross 1.6 eV up, which is the classical barrier to capture without light. Any error in DD-RSH-CAM's gap passes into these energies. This capture is at the level (0/−1), 1.24 eV above the valence-band top and 0.78 eV below the conduction-band bottom. That isn't among the levels above, since the state at a charge of 0 misses being stable by 0.34 eV where it comes nearest. In that state, with one unpaired electron, it has 4 As at 2.84 to 3.29 Å and 2 Ga at 2.85 to 3.21 Å, and one Ga atom has moved 1.8 Å away from it."]}, "run_times": ["HSE06 single point, with a search for lower states, in our DFT code (48 atoms): 100 s on 8 vCPUs (AMD EPYC).", "HSE06 relaxation, with a search for lower states, in our DFT code, 4 runs (48 to 49 atoms): 65 to 181 s each on 8 vCPUs (AMD EPYC, Intel Xeon).", "HSE06 band edges of the host in our DFT code (4 atoms): 5 s on 16 vCPUs (AMD EPYC).", "HSE06 relaxation of the host's own cell in our DFT code (4 atoms): 9 s on 8 vCPUs (AMD EPYC).", "HSE06 band edges of the host in our DFT code (4 atoms): 15 s on 8 vCPUs (Intel Xeon).", "DD-RSH-CAM single point, with a search for lower states, in our DFT code, 2 runs (48 to 49 atoms): 183 to 282 s each on 8 vCPUs (AMD EPYC).", "DD-RSH-CAM relaxation, with a search for lower states, in our DFT code, 4 runs (48 to 49 atoms): 120 to 353 s each on 8 vCPUs (AMD EPYC).", "DD-RSH-CAM band edges of the host in our DFT code (4 atoms): 6 s on 16 vCPUs (AMD EPYC).", "DD-RSH-CAM relaxation of the host's own cell in our DFT code (4 atoms): 11 s on 8 vCPUs (AMD EPYC).", "DD-RSH-CAM band edges of the host in our DFT code (4 atoms): 22 s on 8 vCPUs (Intel Xeon).", "HSE06 single point of a reference in our DFT code (1 atoms): 9 s on 8 vCPUs (AMD EPYC).", "r²SCAN single point, with a search for lower states, in our DFT code, 3 runs (48 to 49 atoms): 27 to 54 s each on 8 vCPUs (AMD EPYC).", "r²SCAN single point of a reference in our DFT code (1 atoms): 6 s on 8 vCPUs (Intel Xeon).", "G₀W₀ of the host in our DFT code (4 atoms): 7 s on 16 vCPUs (AMD EPYC).", "G₀W₀ of a doped supercell in our DFT code, 2 runs (49 atoms): 60 to 62 s each on 16 vCPUs (AMD EPYC)."]}